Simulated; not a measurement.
{"formula": "Ti5VZn4", "space_group": "P4/mmm", "property": "relaxed structure and formation energy", "method": {"name": "r²SCAN", "program": "dft", "known_error": "On magnetic metals in our tests, it missed measured formation enthalpies by 0.08 eV per atom and volumes by 2% on average. Its competing phases and elements may have used any of our builds. Put on one zero, their energies agreed within 0.13 meV per atom in nine of ten, but about one magnetic run in fifty ended in another state."}, "notes": ["A learned potential took the relaxation's first steps, and DFT finished it. No distortion of lower symmetry was looked for, except any that an order of spins or orbitals brings, so the crystal may be unstable against one.", "The hull is built from a list of measured and predicted phases of these elements, in the same method. Most of those were relaxed by a learned potential and then loosely by DFT, which in a few left the potential's cell as it was.", "In our tests the cohesive energies of 22 transition metals missed by 0.4 eV per atom on average, and a compound carries its elements' errors in proportion.", "The states at the Fermi level are averaged over about 0.1 eV.", "A label such as Ti1 counts that element's sites, in the structure's order.", "The formation energy is relative to ω-Ti (lower in r²SCAN than its usual form), bcc V and hcp Zn.", "Our list of phases has no other structure of this formula, so none was compared.", "r²SCAN can give a metal moments that are too large, or that the real one lacks, and can choose the wrong order."], "structure": {"cell": {"a": 3.136, "c": 15.666}, "sites": [["Ti", "1a", 0, 0, 0], ["Ti", "2g", 0, 0, 0.1984], ["Ti", "2g", 0, 0, 0.3988], ["V", "1d", 0.5, 0.5, 0.5], ["Zn", "2h", 0.5, 0.5, 0.0989], ["Zn", "2h", 0.5, 0.5, 0.2988]], "relaxed_in": "r²SCAN", "before_relaxation": {"source": "a calculated one from the Alexandria database", "space_group": "P4/mmm", "cell": {"a": 3.139, "c": 15.772}, "sites": [["Ti", "1a", 0, 0, 0], ["Ti", "2g", 0, 0, 0.2009], ["Ti", "2g", 0, 0, 0.4058], ["V", "1d", 0.5, 0.5, 0.5], ["Zn", "2h", 0.5, 0.5, 0.1], ["Zn", "2h", 0.5, 0.5, 0.302]]}}, "values": {"formation_energy_eV_per_atom": -0.198, "energy_above_hull_meV_per_atom": 16, "cohesive_energy_eV_per_atom": 3.6, "band_gap_eV": 0.0, "states_at_fermi_level_per_eV_per_atom": 0.42, "unenhanced_sommerfeld_coefficient_mJ_per_K2_per_mol_of_atoms": 0.99, "density_g_per_cm3": 5.95, "volume_Å3_per_atom": 15.4, "magnetic_order": "antiferromagnetic", "kind_of_order_is_decided_in_this_method": true, "net_moment_μB_per_formula_unit": 0.0, "dimensions_of_bonding": 3, "is_polar": false, "nearest_neighbours_Å": {"Ti–Zn": 2.7, "Ti–V": 2.73}, "neighbours": {"Ti1": "8 Zn at 2.70 Å and 6 Ti (2 at 3.11 and 4 at 3.14 Å)", "Ti2": "8 Zn (4 at 2.71 and 4 at 2.72 Å) and 6 Ti (1 at 3.11 and 5 at 3.14 Å)", "Ti3": "4 Zn at 2.72 Å, 4 V at 2.73 Å and 6 Ti (5 at 3.14 and 1 at 3.17 Å)", "V": "8 Ti at 2.73 Å, 4 V at 3.14 Å and 2 Zn at 3.15 Å", "Zn1": "8 Ti (4 at 2.70 and 4 at 2.71 Å) and 6 Zn (1 at 3.10, 1 at 3.13 and 4 at 3.14 Å)", "Zn2": "8 Ti at 2.72 Å, 5 Zn (1 at 3.13 and 4 at 3.14 Å) and 1 V at 3.15 Å"}, "lowest_mixture_of_other_formulas": [{"formula": "TiZn", "space_group": "P4/mmm", "share_of_atoms": 0.7, "formation_energy_eV_per_atom": -0.263, "structure_is_by_analogy": true}, {"formula": "TiV2", "space_group": "I4/mmm", "share_of_atoms": 0.15, "formation_energy_eV_per_atom": -0.016, "structure_is_from": "Alexandria"}, {"formula": "Ti2Zn", "space_group": "I4/mmm", "share_of_atoms": 0.15, "formation_energy_eV_per_atom": -0.18, "structure_is_from": "the Materials Project"}], "energy_above_that_mixture_meV_per_atom": 16}, "notes_on_the_results": {"notes": ["Against the structure on which the magnetic orders were first compared, the lowest one's relaxation shifts atoms by up to 0.07 Å."]}, "run_times": {"relaxation_and_ground_state": ["The learned potential PET-OMat, first guess at the structure, which DFT may not use (10 atoms): 7 s on 4 vCPUs (Intel Xeon).", "r²SCAN single point, 2 runs (10 atoms, spin-polarised): 22 s (50 k-points) and 3.6 min (324 k-points, light settings) on 4 vCPUs (AMD EPYC).", "r²SCAN relaxation, 2 runs (spin-polarised): 20 s (10 atoms, 288 k-points, 6 steps) and 31 s (20 atoms, 144 k-points, 5 steps) on 16 vCPUs.", "r²SCAN single point, 7 runs (10 atoms): from 10 s (324 k-points, light settings) to 79 s (324 k-points, spin-polarised, light settings) on 4 vCPUs, summing to 3.5 min.", "r²SCAN single point, 7 runs (20 atoms, spin-polarised): from 13 s (162 k-points, light settings) to 53 s (196 k-points, light settings) on 16 vCPUs, summing to 3.0 min.", "r²SCAN single point with band energies (20 atoms, 288 k-points, bands at 102 k-points, spin-polarised): 44 s on 16 vCPUs (AMD EPYC).", "Together these used 1.7 vCPU-hours."]}}